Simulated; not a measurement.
{"material": "I-4 Ni₃P(110) on Pm-3m CoAl(100)", "family": "joints between two conductors", "design": {"substrate": "CoAl", "film": "Ni3P", "fit": 1}, "method": "One abrupt interface between two stoichiometric slabs in vacuum, at 0 K, with the film strained to the substrate. Indices are on the axes of each space group's standard setting. Each crystal was relaxed beforehand in r²SCAN+rVV10 in VASP. The learned potential PET-MAD ranked its faces and endings, and with D3 chose the arrangement, and but for magnetic metals and some other magnets set the film's thinning and inner displacements and each slab's far face, which DFT holds as they are. r²SCAN+rVV10 in our DFT code (PAW, 480 eV, dipole correction) relaxed up to 6 Å on each side of the interface, and the same atoms of each slab alone, for up to three pairs of endings. The values are those of the pair with the highest work of separation less the cost of its two cuts, which is the potential's less what the bare slabs gain in DFT.", "check_against_measurements": {"summary": "The works were compared with published values for 30 pairs. The 6 pairs of solid elements, whose values rest on estimated surface energies, were 0.27 J/m² off (root mean square), but the 24 of a metal on a carbide, nitride or boride, mostly measured as liquid drops and then raised by 28% (the median by which the solid metals' calculated surface energies exceed their liquids' measured surface tensions), were 1.3 J/m² too high on average, and their differences hardly beat predicting none (1.15 against 1.26 J/m²). The work functions of 41 faces, nearly all of elements, were 0.31 eV off, and 0.11 eV too low on average. Works between other compounds, and the distance, are unchecked. About a fifth of the library was added after this comparison: most of its magnets, ordered alloys and semimetals, every crystal of over 24 atoms, and those with Pr, Nd or a noble gas.", "properties": {"work of separation": {"bar": "missed, with an error in a change of 1.18 J/m², against a bar of 0.45 and 1.44 for predicting no change", "least_change_taken_as_resolved": "1.45 J/m²"}, "contact potential": {"bar": "missed, with an error in a change of 0.41 eV, against a bar of 0.30 and 0.82 for predicting no change", "least_change_taken_as_resolved": "0.45 eV"}}}, "warnings": ["Nothing tests how far the two crystals would react in time, or whether this interface could be grown. Other faces, endings or oxygen contents can give very different values."], "caution": "Some of these results are doubtful; see the notes after them.", "substrate": {"formula": "CoAl", "space_group": "Pm-3m", "lattice_lengths_A": [2.817, 2.817, 2.817], "face": "(100)", "cells_in_the_ending": 1, "outer_planes_before_relaxing": "Co, Al at 1.4 Å, Co at 2.8 Å", "on_the_relaxed_bare_face": "each element's outermost atom lies at a depth of 0.0 Å for Co and 1.3 Å for Al", "bare_work_function_eV": 4.3}, "film": {"formula": "Ni3P", "space_group": "I-4", "lattice_lengths_A": [8.844, 8.844, 4.317], "face": "(110)", "cells_in_the_ending": 1, "outer_planes_before_relaxing": "Ni₂, NiP at 0.4 Å, P at 1.0 Å, Ni at 1.3 Å", "on_the_relaxed_bare_face": "each element's outermost atom lies at a depth of 0.0 Å for Ni and 0.1 Å for P", "note": "The lattice lengths are the unstrained crystal's, and the bare levels the strained film's.", "bare_work_function_eV": 4.89}, "fit": "3 cells of Ni₃P(110) on 10 of CoAl(100), with [1-13] along [013], in 79.3 Å² and 196 atoms; the film is strained by +0.7% and −2.7% in the plane and +1.5% along its normal", "values": {"work_of_separation_J_per_m2": 4.11, "shortest_distance_across_A": 2.13, "contact_potential_eV": 0.59}, "standard_errors": {}, "definitions": {"work_of_separation_J_per_m2": "The energy to part the interface into two relaxed slabs, with the film still strained.", "shortest_distance_across_A": "The shortest distance between an atom of the substrate and one of the film.", "contact_potential_eV": "The film's work function less the substrate's, on the bare faces that join."}, "search": ["the learned potential PET-MAD, with D3's dispersion, relaxed 32 placings of 2 pairs of endings, and has a work of separation of 4.39 J/m² for this one", "CoAl ends, before relaxing and in one cell of its face, in Co, Al at 1.4 Å, Co at 2.8 Å", "Ni₃P ends, before relaxing and in one cell of its face, in Ni₂, NiP at 0.4 Å, P at 1.0 Å, Ni at 1.3 Å"], "other_endings": ["in the same DFT with CoAl ending in Al, Co at 1.4 Å, Al at 2.8 Å, which ranks 0.72 J/m² behind: contact potential +0.86 eV and work of separation 3.39 J/m², with a bare work function of 4.02 eV for CoAl and Ni–Al nearest across (its joined cell's furthest atom, of Ni, moved 0.52 Å)"], "bonding": "shortest distance across 2.13 Å (P–Co, the film's atom first); contacts within 1.17 times their covalent radii and 0.7 Å of both atoms' shortest: P–Co 15.1 per nm² at 2.13–2.60 Å, Ni–Co 30.3 per nm² at 2.27–2.92 Å, Ni–Al 1.3 per nm² at 2.75 Å", "structure": {"cell_A": [[2.817, 8.45, 0.0], [-8.45, 2.817, 0.0], [0.0, 0.0, 38.4]], "symbols": "Al Co Al Co Al Co Al Co Al Co Al Co Al Co Al Co Al Co Al Co Al Co Al Co Al Co Al Co Al Co Al Co Al Co Al Co Al Co Al Co Al Co Al Co Al Co Al Co Al Co Al Co Al Co Al Co Al Co Al Co Al Co Al Co Al Co Al Co Al Co Al Co Al Co Al Co Al Co Al Co Al Co Al Co Al Co Al Co Al Co Al Co Al Co Al Co Al Co Al Co Ni Ni P Ni P Ni Ni Ni Ni Ni Ni P Ni P Ni Ni Ni Ni P Ni P Ni Ni Ni Ni Ni Ni P Ni P Ni Ni Ni Ni P Ni P Ni Ni Ni Ni Ni Ni P Ni P Ni Ni Ni Ni P Ni P Ni Ni Ni Ni Ni Ni P Ni P Ni Ni Ni Ni P Ni P Ni Ni Ni Ni Ni Ni P Ni P Ni Ni Ni Ni P Ni P Ni Ni Ni Ni Ni Ni P Ni P Ni Ni", "substrate_atoms": 100, "positions_from_the_learned_potential_A": [[-4.23, 4.23, 6.6], [-5.63, 2.82, 7.92], [-4.23, 4.22, 9.38], [-5.63, 2.82, 10.77], [-4.22, 4.22, 12.17], [-5.63, 2.82, 13.58], [-4.23, 4.22, 14.99], [-5.62, 2.82, 16.41], [-4.31, 4.23, 17.97], [-5.74, 2.72, 19.36], [-4.23, 7.04, 6.6], [-5.63, 5.63, 7.92], [-4.23, 7.04, 9.38], [-5.63, 5.63, 10.77], [-4.22, 7.04, 12.17], [-5.63, 5.63, 13.58], [-4.22, 7.04, 14.98], [-5.63, 5.62, 16.39], [-4.22, 7.0, 17.82], [-5.87, 5.87, 19.22], [-4.23, 9.86, 6.6], [-5.63, 8.45, 7.92], [-4.23, 9.86, 9.38], [-5.63, 8.45, 10.77], [-4.22, 9.86, 12.17], [-5.63, 8.45, 13.58], [-4.21, 9.87, 14.98], [-5.6, 8.46, 16.34], [-4.19, 9.86, 17.82], [-5.6, 8.47, 19.07], [-1.41, 4.23, 6.6], [-2.82, 2.82, 7.92], [-1.41, 4.22, 9.38], [-2.82, 2.82, 10.77], [-1.41, 4.22, 12.17], [-2.82, 2.82, 13.58], [-1.42, 4.22, 14.97], [-2.86, 2.82, 16.4], [-1.41, 4.23, 17.74], [-2.76, 2.9, 19.25], [-1.41, 7.04, 6.6], [-2.82, 5.63, 7.92], [-1.41, 7.04, 9.38], [-2.82, 5.63, 10.77], [-1.41, 7.04, 12.17], [-2.82, 5.63, 13.58], [-1.42, 7.04, 14.97], [-2.83, 5.61, 16.38], [-1.38, 7.02, 17.78], [-2.72, 5.57, 19.13], [-4.23, 1.41, 6.6], [-2.82, 8.45, 7.92], [-1.41, 9.86, 9.38], [-2.82, 8.45, 10.77], [-4.22, 1.41, 12.17], [-2.82, 8.45, 13.58], [-1.42, 9.86, 15.0], [-2.81, 8.44, 16.4], [-4.23, 1.42, 17.94], [-2.81, 8.31, 19.22], [-7.04, 4.23, 6.6], [2.82, 8.45, 7.92], [-7.04, 4.22, 9.38], [-8.45, 2.82, 10.77], [-7.04, 4.22, 12.17], [0.0, 0.0, 13.58], [-7.03, 4.22, 14.98], [-8.44, 2.83, 16.36], [-7.01, 4.22, 17.85], [-0.06, 0.06, 19.06], [1.41, 4.23, 6.6], [-0.0, 2.82, 7.92], [1.41, 4.22, 9.38], [0.0, 2.82, 10.77], [1.41, 4.22, 12.17], [0.0, 2.82, 13.58], [-7.03, 7.04, 14.95], [-0.0, 2.81, 16.34], [1.4, 4.27, 17.66], [-0.01, 2.85, 19.0], [1.41, 7.04, 6.6], [-0.0, 5.63, 7.92], [1.41, 7.04, 9.38], [0.0, 5.63, 10.77], [1.41, 7.04, 12.17], [0.0, 5.63, 13.58], [1.42, 7.05, 14.97], [0.0, 5.64, 16.32], [1.43, 7.04, 17.74], [0.11, 5.59, 19.08], [-1.41, 1.41, 6.6], [-0.0, 8.45, 7.92], [-1.41, 1.41, 9.38], [0.0, 8.45, 10.77], [-1.41, 1.41, 12.17], [0.0, 8.45, 13.58], [-1.42, 1.41, 14.98], [-0.01, 8.45, 16.38], [-1.46, 1.43, 17.76], [0.07, 8.34, 19.17], [-6.43, 2.92, 31.8], [-3.82, 3.16, 31.79], [-2.08, 9.78, 31.63], [-2.2, 5.12, 31.52], [-3.64, 6.73, 31.19], [-4.79, 4.94, 30.68], [-7.13, 3.84, 29.7], [-5.04, 2.56, 29.67], [-2.92, 3.63, 29.35], [-2.72, 6.08, 29.21], [-5.09, 4.84, 28.32], [-2.6, 9.74, 27.97], [-6.74, 2.97, 27.36], [-4.03, 6.52, 27.44], [-4.29, 2.97, 27.05], [-2.53, 4.91, 27.0], [-2.57, 9.6, 25.68], [-4.7, 5.15, 25.69], [-5.8, 3.31, 25.22], [-3.2, 7.09, 25.33], [-2.65, 5.04, 24.77], [-3.77, 3.15, 24.54], [-3.44, 10.41, 23.47], [-6.03, 4.41, 23.28], [-3.92, 5.48, 23.13], [-1.75, 4.23, 23.05], [-3.92, 3.04, 22.26], [-5.91, 3.01, 21.54], [-2.62, 9.31, 21.39], [-2.59, 4.32, 20.98], [-4.65, 4.61, 20.64], [-3.04, 6.62, 21.2], [-1.73, 7.61, 31.8], [0.88, 7.85, 31.79], [-0.2, 6.03, 31.63], [-0.32, 1.36, 31.52], [-1.76, 2.98, 31.19], [-2.92, 1.18, 30.68], [-2.44, 8.53, 29.7], [-0.35, 7.25, 29.67], [1.78, 8.32, 29.35], [-0.85, 2.32, 29.21], [-3.21, 1.09, 28.32], [-0.72, 5.99, 27.97], [-2.04, 7.66, 27.36], [-2.15, 2.76, 27.44], [0.41, 7.67, 27.05], [-0.65, 1.16, 27.0], [-0.7, 5.84, 25.66], [-2.77, 1.34, 25.73], [-1.09, 7.98, 25.24], [-1.28, 3.31, 25.32], [-0.71, 1.25, 24.72], [0.89, 7.87, 24.4], [-1.59, 6.72, 23.42], [-1.27, 9.17, 23.43], [-2.01, 1.82, 23.2], [0.07, 0.51, 22.83], [0.55, 7.7, 22.06], [-1.21, 7.69, 20.76], [-0.79, 5.57, 21.29], [-0.99, 0.65, 20.87], [-3.06, 1.3, 21.05], [-1.0, 2.83, 21.22], [0.14, 3.85, 31.8], [-5.7, 6.92, 31.79], [-6.78, 5.09, 31.63], [-4.07, 8.87, 31.52], [-5.52, 10.49, 31.19], [1.78, 5.88, 30.68], [-0.56, 4.78, 29.7], [-6.92, 6.31, 29.67], [-4.8, 7.39, 29.35], [-4.6, 9.83, 29.21], [1.48, 5.78, 28.32], [-7.29, 5.05, 27.97], [-0.16, 3.9, 27.36], [-5.9, 10.27, 27.44], [-6.16, 6.73, 27.05], [-4.4, 8.67, 27.0], [-7.27, 4.92, 25.64], [1.89, 6.04, 25.7], [0.79, 4.23, 25.18], [-5.07, 10.84, 25.31], [-4.56, 8.75, 24.77], [-5.74, 6.89, 24.23], [0.4, 2.96, 23.34], [0.54, 5.46, 23.39], [-5.82, 9.4, 23.18], [-3.77, 7.94, 23.0], [-5.8, 6.5, 21.78], [0.81, 3.96, 20.62], [-7.3, 4.49, 20.85], [-4.56, 8.14, 20.92], [1.66, 5.84, 21.13], [-4.87, 10.28, 21.02]], "relaxed_positions_A": [[-4.23, 4.23, 6.6], [-5.63, 2.82, 7.92], [-4.23, 4.22, 9.38], [-5.63, 2.82, 10.77], [-4.22, 4.22, 12.17], [-5.63, 2.82, 13.58], [-4.23, 4.22, 15.0], [-5.62, 2.82, 16.43], [-4.3, 4.24, 17.99], [-5.78, 2.77, 19.37], [-4.23, 7.04, 6.6], [-5.63, 5.63, 7.92], [-4.23, 7.04, 9.38], [-5.63, 5.63, 10.77], [-4.22, 7.04, 12.17], [-5.63, 5.63, 13.58], [-4.22, 7.04, 15.0], [-5.63, 5.63, 16.4], [-4.23, 6.99, 17.85], [-5.87, 5.84, 19.25], [-4.23, 9.86, 6.6], [-5.63, 8.45, 7.92], [-4.23, 9.86, 9.38], [-5.63, 8.45, 10.77], [-4.22, 9.86, 12.17], [-5.63, 8.45, 13.58], [-4.21, 9.87, 15.0], [-5.61, 8.46, 16.36], [-4.2, 9.85, 17.85], [-5.61, 8.45, 19.13], [-1.41, 4.23, 6.6], [-2.82, 2.82, 7.92], [-1.41, 4.22, 9.38], [-2.82, 2.82, 10.77], [-1.41, 4.22, 12.17], [-2.82, 2.82, 13.58], [-1.42, 4.22, 14.99], [-2.86, 2.83, 16.42], [-1.4, 4.24, 17.77], [-2.74, 2.91, 19.29], [-1.41, 7.04, 6.6], [-2.82, 5.63, 7.92], [-1.41, 7.04, 9.38], [-2.82, 5.63, 10.77], [-1.41, 7.04, 12.17], [-2.82, 5.63, 13.58], [-1.42, 7.04, 14.99], [-2.83, 5.62, 16.4], [-1.38, 7.02, 17.8], [-2.7, 5.57, 19.17], [-4.23, 1.41, 6.6], [-2.82, 8.45, 7.92], [-1.41, 9.86, 9.38], [-2.82, 8.45, 10.77], [-4.22, 1.41, 12.17], [-2.82, 8.45, 13.58], [-1.42, 9.86, 15.01], [-2.81, 8.45, 16.42], [-4.24, 1.44, 17.96], [-2.81, 8.31, 19.25], [-7.04, 4.23, 6.6], [2.82, 8.45, 7.92], [-7.04, 4.22, 9.38], [-8.45, 2.82, 10.77], [-7.04, 4.22, 12.17], [0.0, 0.0, 13.58], [-7.03, 4.22, 14.99], [-8.44, 2.83, 16.38], [-7.02, 4.23, 17.85], [-0.06, 0.07, 19.1], [1.41, 4.23, 6.6], [-0.0, 2.82, 7.92], [1.41, 4.22, 9.38], [0.0, 2.82, 10.77], [1.41, 4.22, 12.17], [0.0, 2.82, 13.58], [-7.03, 7.04, 14.97], [-0.0, 2.81, 16.35], [1.4, 4.26, 17.69], [-0.01, 2.86, 19.04], [1.41, 7.04, 6.6], [-0.0, 5.63, 7.92], [1.41, 7.04, 9.38], [0.0, 5.63, 10.77], [1.41, 7.04, 12.17], [0.0, 5.63, 13.58], [1.42, 7.05, 14.98], [0.0, 5.65, 16.34], [1.43, 7.05, 17.77], [0.12, 5.6, 19.13], [-1.41, 1.41, 6.6], [-0.0, 8.45, 7.92], [-1.41, 1.41, 9.38], [0.0, 8.45, 10.77], [-1.41, 1.41, 12.17], [0.0, 8.45, 13.58], [-1.42, 1.41, 14.99], [-0.01, 8.46, 16.39], [-1.45, 1.45, 17.77], [0.06, 8.39, 19.15], [-6.43, 2.89, 31.89], [-3.82, 3.14, 31.87], [-2.08, 9.76, 31.71], [-2.19, 5.09, 31.61], [-3.64, 6.71, 31.28], [-4.79, 4.92, 30.77], [-7.13, 3.82, 29.79], [-5.04, 2.54, 29.75], [-2.92, 3.61, 29.44], [-2.72, 6.05, 29.3], [-5.09, 4.82, 28.4], [-2.6, 9.72, 28.06], [-6.74, 2.94, 27.45], [-4.02, 6.5, 27.53], [-4.29, 2.95, 27.13], [-2.53, 4.89, 27.08], [-2.58, 9.58, 25.75], [-4.7, 5.13, 25.77], [-5.8, 3.29, 25.29], [-3.21, 7.07, 25.41], [-2.65, 5.01, 24.83], [-3.78, 3.12, 24.62], [-3.42, 10.39, 23.52], [-6.03, 4.4, 23.33], [-3.91, 5.45, 23.17], [-1.74, 4.21, 23.1], [-3.9, 3.03, 22.34], [-5.89, 3.0, 21.58], [-2.62, 9.27, 21.43], [-2.58, 4.31, 21.02], [-4.64, 4.61, 20.69], [-3.0, 6.61, 21.26], [-1.73, 7.59, 31.89], [0.88, 7.83, 31.87], [-0.2, 6.0, 31.71], [-0.32, 1.34, 31.61], [-1.76, 2.95, 31.28], [-2.91, 1.16, 30.77], [-2.43, 8.51, 29.79], [-0.34, 7.23, 29.75], [1.78, 8.3, 29.44], [-0.84, 2.3, 29.3], [-3.21, 1.07, 28.4], [-0.72, 5.97, 28.06], [-2.04, 7.64, 27.45], [-2.15, 2.74, 27.53], [0.41, 7.65, 27.13], [-0.65, 1.13, 27.08], [-0.7, 5.82, 25.75], [-2.76, 1.32, 25.82], [-1.1, 7.97, 25.31], [-1.28, 3.29, 25.39], [-0.71, 1.22, 24.79], [0.9, 7.84, 24.48], [-1.59, 6.7, 23.5], [-1.27, 9.16, 23.51], [-2.0, 1.79, 23.26], [0.09, 0.5, 22.88], [0.54, 7.7, 22.15], [-1.17, 7.66, 20.76], [-0.77, 5.55, 21.36], [-0.99, 0.63, 20.93], [-3.06, 1.28, 21.1], [-0.99, 2.82, 21.28], [0.15, 3.83, 31.89], [-5.7, 6.89, 31.87], [-6.77, 5.07, 31.71], [-4.07, 8.85, 31.61], [-5.52, 10.47, 31.28], [1.78, 5.85, 30.77], [-0.56, 4.76, 29.79], [-6.92, 6.29, 29.75], [-4.79, 7.36, 29.44], [-4.6, 9.81, 29.3], [1.48, 5.76, 28.4], [-7.29, 5.03, 28.06], [-0.16, 3.88, 27.45], [-5.9, 10.25, 27.53], [-6.16, 6.71, 27.13], [-4.4, 8.64, 27.08], [-7.27, 4.9, 25.71], [1.9, 6.02, 25.78], [0.78, 4.22, 25.26], [-5.06, 10.82, 25.37], [-4.56, 8.71, 24.84], [-5.75, 6.86, 24.29], [0.4, 2.96, 23.41], [0.55, 5.45, 23.46], [-5.8, 9.38, 23.24], [-3.76, 7.91, 23.07], [-5.79, 6.5, 21.81], [0.81, 3.97, 20.66], [-7.29, 4.48, 20.9], [-4.55, 8.13, 20.98], [1.67, 5.86, 21.19], [-4.86, 10.29, 21.04]], "largest_force_eV_per_A": 0.022}, "notes_on_the_results": {"warnings": ["The joined cell has rearranged, moving an atom of P in Ni₃P by 1.3 Å, and another search could end elsewhere."]}, "run_times": ["structure search with the learned potential PET-MAD and D3 (196 atoms): 354 s on 16 vCPUs (AMD EPYC).", "r²SCAN+rVV10 relaxation of a slab in our DFT code, 5 runs (96 to 196 atoms): 151 to 703 s each on 16 vCPUs (AMD EPYC).", "r²SCAN+rVV10 single point of a slab in our DFT code, 5 runs (96 to 196 atoms): 112 to 743 s each on 16 vCPUs (AMD EPYC, Intel Xeon)."]}